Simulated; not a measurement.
{"property": "binding energies and charge levels of a defect pair", "host": "zinc-blende GaP", "formula": "GaP", "space_group": "F-43m", "defect": "N on a site of P next to Zn on a site of Ga", "symbol": "N_P–Zn_Ga", "method": "The defects' values and the gaps are calculated by DFT, and not measured. The main ones are the hybrid HSE06's, with r²SCAN's beside them where those were obtained. The program is the DFT code, a plane-wave PAW code, at 420 eV, with one mean-value k-point in each supercell. In every functional the cell is held at r²SCAN's lattice, and the host's sites and the distances between them are r²SCAN's. At each charge r²SCAN relaxed many starts in the small cell (sites, bonds made or broken, spins and random moves), and the best of those in the main cell. HSE06 then relaxed the best few at the charges that might be stable, with further starts where a carrier might settle on one atom. In the main cell the lowest states' energies add r²SCAN's change from that k-point to a 2×2×2 mesh. Charged cells have Kumagai and Oba's correction (Phys. Rev. B 89, 195205), by our own code, with the static permittivity. Band edges are the perfect crystal's in the same functional, a hybrid's from a coarse mesh plus r²SCAN's change to a fine one, and they aren't shifted to the measured gap. As a check of the size, r²SCAN's lowest structures were relaxed again in the large cell. There is no spin–orbit coupling, dispersion term or vibrational energy. Each run's spin is collinear and fixed. Open shells with no net spin were tried only on dangling bonds in a covalent crystal, or where some moments had turned over by themselves. Holes on separate anions were mostly tried only with parallel spins, so their net spin is undecided.", "known_error": "Against 60 measured levels of pairs, most of them in Si and none a deep one in an oxide, this method's HSE06 missed by 0.09 eV on average and by at most 0.42, so close levels or spins may be in the wrong order, and 14 of the 60 came out metastable or at or beyond a band's edge. Against 18 measured binding energies HSE06 missed by 0.21 eV on average and by at most 0.74, nearly always binding too strongly. Other functionals' values weren't checked against measurements. Levels in wide-gap oxides and nitrides are probably less sure, since they move with the share of exact exchange. The large cell moved about 95% of r²SCAN's levels and bindings by 0.09 eV or less, though it tends to move a layered host's further. Searching 61 defects again, with three times the random moves, found a lower state in HSE06 for 5 of them, by 0.2 to 0.5 eV, and at 7 of 183 stable charges.", "definitions": "The two parts are nearest neighbours of their kinds of site, and an interstitial lies beside its partner or on an atom beside it. A binding energy is the separate parts' energy less the pair's, so it's positive where they attract. At a fixed charge the parts share it in the cheapest way that their counted states allow, which may leave a hole (h⁺) or an electron (e⁻) to the crystal. At a given Fermi level each has its own stable charge, and electrons come and go at that level. A neutral defect is the lowest of its neutral state and its charged ones with their carriers given to the crystal, at the band's edge or self-trapped. Each charge has the lowest sites, shape and spin that were found for it, so a level may join states on unlike sites. Levels are thermodynamic. Stable charges, structures and unlabelled values are HSE06's. A level at or just beyond an edge is of a localised state, and may lie inside the real gap, above all where HSE06's is too narrow. Another functional's values are for the same charges, from its own valence band, and may lie outside its own gap. They're left out where no such state was obtained in it, or its lowest isn't counted. A state isn't counted if a carrier has over 30% of its weight spread on the far half of the atoms, so shallow, hydrogen-like levels are missing, and such a donor or acceptor shows as charged across the gap. Nor is one in which the host breaks down at an extreme charge, by joining its anions with more holes than the parts bring or by further atoms leaving their sites, though most that have a milder charge's shape do count, as do most pairs with v_O at +2. Such states weren't searched in full. A state's energy is its cell's less the perfect cell's, with its electrons exchanged at the valence band's top and no reservoir for its atoms. Its nearest atoms are in Å from its middle. An atom's moment is the spin in its share of the cell, which can be a neighbour's dangling bond's. A small v is a vacancy.", "notes_with_values_in_HSE06_unless_they_name_another_method": [], "band_gap_eV": {"HSE06": 2.24, "r2SCAN": 1.84}, "binding_energies": {"at_fixed_charge": [{"reaction": "N_P(0) + Zn_Ga(-1) → N_P–Zn_Ga(-1)", "binding_eV": {"HSE06": 0.2, "r2SCAN": 0.17, "r2SCAN_in_the_large_cell": 0.17}}], "by_fermi_level_in_HSE06": [{"fermi_level": "the valence band's top", "reaction": "N_P(0) + Zn_Ga(-1) → N_P–Zn_Ga(-1)", "binding_eV": {"HSE06": 0.2}}, {"fermi_level": "mid-gap", "reaction": "N_P(0) + Zn_Ga(-1) → N_P–Zn_Ga(-1)", "binding_eV": {"HSE06": 0.2}}, {"fermi_level": "the conduction band's bottom", "reaction": "N_P(0) + Zn_Ga(-1) → N_P–Zn_Ga(-1)", "binding_eV": {"HSE06": 0.2}}], "between_neutral_defects_in_HSE06": {"binding_eV": {"HSE06": 0.2}, "with_their_carriers_in_the_crystal": ["N_P–Zn_Ga(-1)", "Zn_Ga(-1)"]}, "further_apart_in_r2SCAN": {"charge": -1, "about": "Some pairings beyond nearest neighbours, on the nearest pair's kinds of site, each relaxed once at its spin, with no search. A negative energy means that it's bound more strongly.", "pairings": [{"sites_apart_Å": 4.52, "energy_above_the_nearest_pair_eV": {"r2SCAN": 0.2}}]}}, "stable_charges_in_HSE06": [-1], "charge_transition_levels": [], "parts_alone": {"N_P": {"stable_charges_in_HSE06": [0], "charge_transition_levels": [], "levels_at_or_just_beyond_an_edge_in_HSE06": [{"transition": "(0/-1)", "above_valence_band_eV": {"HSE06": 2.28, "r2SCAN": 1.89, "r2SCAN_in_the_large_cell": 1.89}, "below_conduction_band_in_HSE06_eV": -0.05}]}, "Zn_Ga": {"stable_charges_in_HSE06": [-1], "charge_transition_levels": []}}, "states": [{"method": "HSE06, with r²SCAN's change to the finer mesh in its energy", "charge": -1, "stable_for_fermi_levels_eV": [0.0, 2.24], "net_spin_μB": 0, "structure": "One N lies on a 4-fold site of P, with 3 Ga at 2.00 Å and 1 Zn at 2.13 Å. One Zn lies 0.34 Å from a 4-fold site of Ga, with 1 N at 2.13 Å and 3 P at 2.41 Å. Those two atoms are 2.13 Å apart.", "energy_eV": {"HSE06": 839.269}, "of_which_Kumagai_Oba_correction_eV": 0.14, "nearest_atoms": ["N -0.62 -0.61 0.61", "Zn 0.62 0.61 -0.61", "Ga -1.73 -1.73 -0.60", "Ga -1.73 0.60 1.73", "Ga 0.60 -1.73 1.73", "P 2.11 2.11 0.54", "P 2.11 -0.54 -2.11", "P -0.54 2.11 -2.11"]}], "search": {"charges_tried": [-3, -2, -1, 0, 1], "r2SCAN_relaxations_in_the_small_cell": 192, "r2SCAN_relaxations_in_the_main_cell": 5, "HSE06_relaxations": 1}, "host_crystal": {"lattice": "relaxed in r²SCAN", "primitive_cell_Å": ["2.7255 -2.7255 0.0000", "-2.7255 0.0000 -2.7255", "2.7255 2.7255 0.0000"], "atoms_Å": ["Ga 0.0000 0.0000 0.0000", "P 1.3628 -1.3628 -1.3627"], "static_permittivity_in_r2SCAN_xx_yy_zz": [11.4, 11.4, 11.4], "supercells": {"small": {"atoms": 64, "nearest_image_Å": 10.9}, "main": {"atoms": 216, "nearest_image_Å": 16.4, "matrix": [[-3, -6, -3], [-3, 0, 3], [-3, 0, -3]], "k_point": [0.23, -0.23, -0.25]}, "large": {"atoms": 512, "nearest_image_Å": 21.8}}}, "run_times": ["search of many r²SCAN relaxations, four at a time, in the small cell, 8 runs (64 atoms): 753 to 1,486 s each on 16 vCPUs (AMD EPYC).", "r²SCAN relaxation, in the main cell, 7 runs: 4 to 7 s each on one H100.", "HSE06 band edges, in the primitive cell (2 atoms): 6 s on 32 vCPUs (AMD EPYC).", "r²SCAN band edges, in the primitive cell, 2 runs (2 atoms): 5 to 24 s each on 32 vCPUs (AMD EPYC).", "HSE06 relaxation, in the main cell, 2 runs: 10 to 13 s each on one H100.", "r²SCAN single point, in the main cell on 2×2×2 k-points, 4 runs: 7 to 8 s each on one H100.", "r²SCAN single point, in the main cell: 4 s on one H100.", "r²SCAN relaxation, in the large cell, 2 runs: 11 to 14 s each on one H100."]}